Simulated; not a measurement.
{"formula": "Y3ScTe4", "space_group": "Cmmm", "property": "optical response and colour of a metal", "method": {"name": "r²SCAN+rVV10", "program": "dft", "known_error": "In our tests on 21 metals, its reflectance near 633 nm missed the measured one by 4 percentage points in the median, but by 19 to 28 in copper, TiN and AuAl₂, and in an earlier test by 38 in VN."}, "notes": ["The spectrum is that of independent particles, without local fields or spin–orbit coupling. The free electrons' damping isn't calculated, but taken as 0.1 eV. The transitions between bands are smeared by 0.1 eV, and their lifetimes, which would smooth peaks and dips, are left out.", "A reflectance is a flat surface's at normal incidence, and the colour is that of its mirror reflection in daylight. They and ε are means over polarisations. The film is free-standing and has that mean ε, and the sunlight is AM1.5G. The sphere is far smaller than the wavelength, and a value for a range is a mean over photon energy. The dip is the lowest clear local minimum from 390 to 750 nm, and its place is only rough.", "The lowest plasmon is taken as the first energy at which ε₁ rises through zero with an ε₂ under 2, or under 5 if that zero is sharp. The strongest peak of energy loss can lie far higher. Over 8 eV ε₁ often grazes zero, so the plasmon can be many eV wide, and another zero could have counted. Its energy hasn't been tested against measurement."], "values": {"unscreened_plasma_energy_of_free_electrons_eV": 5.21, "polarisation_of_plasmon_and_onset": "none, as they are those of the mean ε", "lowest_plasmon_eV": 16.1, "interband_onset_eV": null, "reflectance_percent": {"450 nm": 13, "550 nm": 20, "633 nm": 44, "650 nm": 48}, "permittivity_at_633_nm": {"ε1": -2.0, "ε2": 2.9}, "dip_in_reflectance": {"wavelength_nm": 490, "reflectance_percent": 9}, "interband_ε2": {"0.5 eV": 10, "0.75 eV": 4.7, "1 eV": 3.9, "1.25 eV": 3.3, "1.5 eV": 2.8, "2 eV": 2.5, "3 eV": 2.6, "5 eV": 9.0}, "plasmonic_quality_−ε1/ε2_at_633_nm": 0.69, "colour_CIELAB": {"L*": 55, "a*": 26, "b*": 23, "C*": 35}, "sunlight_absorbed_by_an_opaque_piece_percent": 44, "daylight_through_a_10_nm_film_percent": 78, "width_of_hyperbolic_range_eV": 0.0, "absorption_of_a_small_sphere_in_water_um2_per_um3": {"400 to 700 nm": 27, "700 to 1350 nm": 16}, "mean_interband_ε2_from_800_to_2500_nm": 4.4}, "structure": {"cell": {"a": 8.595, "b": 12.153, "c": 4.293}, "sites": [["Y", "2a", 0, 0, 0], ["Y", "4f", 0.25, 0.25, 0.5], ["Sc", "2b", 0.5, 0, 0], ["Te", "4h", 0.2597, 0, 0.5], ["Te", "4i", 0, 0.255, 0]], "relaxed_in": "r²SCAN+rVV10", "starting_structure": "a calculated one from the Alexandria database"}, "ground_state": {"method": "r²SCAN+rVV10", "program": "dft", "energy_above_hull_meV_per_atom": 54, "magnetic_order": "none"}, "notes_on_the_results": {"notes": ["The mean ε₁ first rises through zero at 2.24 eV, but with an ε₂ of 2.2 that is too damped to count as a plasmon. With such a loss a zero counts only if its width is under a fifth of its energy, and this one's width is 0.61 eV. The lowest zero that is sharp, or has little loss, is the plasmon at 16.10 eV.", "Up to 8 eV, the mean ε₂ of the transitions between bands has a local peak of 9.5 at 6.0 eV. It is already over 1 at 0.3 eV, the lowest energy that is looked at, so no onset is given. A clear window, in which it stays under 1 just above the plasmon, is looked for only where the plasmon lies under 5 eV.", "Between 0.5 and 5 eV, a small sphere of it in water absorbs with its most prominent peak at 1.85 eV, where its cross-section for each volume is 62 μm² per μm³ and ε is −3.0 + 3.0i. The sphere's plasmon needs ε₁ near −3.5 and a small ε₂.", "From 6.09 eV to 6.23 eV, ε₁ is negative for one polarisation and positive for another. But to count as hyperbolic it has to be larger in size than ε₂ in both, and no such range is 0.05 eV wide. Within that stretch it comes nearest at 6.14 eV, where ε is 0.42 + 9.2i along a, −0.57 + 9.7i along b and 0.48 + 8.8i along c."]}, "run_times": {"this_property": ["r²SCAN+rVV10 single point with independent-particle optics (8 atoms, 250 k-points, 138 bands, k·p interpolation between the k-points): 2.1 min on 4 vCPUs (AMD EPYC)."]}}